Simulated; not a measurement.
{"title": "First ligand exchange, on hydroxylated α-Al₂O₃(0001), with 15.3 bridging OH per nm²: SnBr₄ binds at O–H and loses Br as HBr", "sort": "first ligand exchange", "process": "Steps of this sort occur in a precursor's half-cycle of atomic layer deposition. These molecules and this surface are one of many combinations that were calculated for comparison, and need not be a working process.", "equation": "O–H* + SnBr₄ → O–SnBr₃* + HBr", "notation": "A star marks what is bound to the surface.", "surface": "hydroxylated α-Al₂O₃(0001), with 15.3 bridging OH per nm²", "molecules": ["SnBr₄, tin tetrabromide", "HBr, hydrogen bromide"], "series": [{"series": "on several surfaces: SnBr₄ binds at X–H and loses Br as HBr", "what_changes": "the surface", "here": "hydroxylated α-Al₂O₃(0001), with 15.3 bridging OH per nm²"}, {"series": "on hydroxylated α-Al₂O₃(0001), with 15.3 bridging OH per nm²: MBr₄ binds at O–H and loses Br as HBr", "what_changes": "the central atom M", "here": "Sn"}, {"series": "on hydroxylated α-Al₂O₃(0001), with 15.3 bridging OH per nm²: SnL₄ binds at O–H and loses L as HL", "what_changes": "the ligand L", "here": "Br"}], "method": {"slab": "The slab was cut from the bulk crystal, with 4 Al–O₃–Al layers, of which the lowest is held. Each outer Al was replaced by three H. Its back is bare and relaxed. The cell has r²SCAN+rVV10's own lattice constants. For this record DFT relaxed all but the 35 held atoms of the slab's 154 (Al₄₉H₂₁O₈₄), in a periodic cell of 12.58 by 12.58 Å at 120° (1.37 nm²) that is 25 Å high. Any DFT that went into making the slab beforehand, as for its lattice constants, was done in our DFT code, another plane-wave PAW code.", "dft": "Plane-wave PAW DFT in VASP 6.6.1, with a cutoff of 500 eV, the Γ point alone, Gaussian smearing of 0.01 eV and a dipole correction. Each gas is one molecule in a box, at the same cutoff. The PAW datasets are VASP's Al, Br_GW, H_GW, O_GW_new and Sn_d, whose projectors are applied in real space on slabs. Structures were converged on r²SCAN+rVV10's own forces, to 0.03 eV/Å unless a doubt says otherwise, by our optimiser, in which a learned potential only chooses the next point. Each energy is then a single point from a fresh start, with its total moment held at a whole number. Where a closed shell on a slab had orbitals that polarise easily, or a narrow gap, a start with opposed moments was tried too, and a triplet if that won, if the gap was narrow or, in r²SCAN+rVV10, if one atom had filled and empty levels close together. A molecule with a small gap was tried at other total moments. Other methods began from r²SCAN+rVV10's moments, and on a slab kept an open shell's total. The lowest state is given, and that search can miss a lower one. The values in HSE06-D3(BJ), rev-vdW-DF2 and RPBE are such single points on r²SCAN+rVV10's structures, and not those methods' own minima or saddles. RPBE has no dispersion term, so can put a state that dispersion binds, as it does a large adsorbed molecule, far too high. Short launches in RPBE start each run, seed its spins, and print the charges of r²SCAN+rVV10's orbitals, which they then hold still. Their energies and forces, of which VASP can warn, aren't used.", "search": "Paths were searched with the potential PET-MAD (PET-MAD-S 1.6, learned from r²SCAN without spin), with D3(BJ) added. From 28 choices of reacting atoms it relaxed 224 poses with the bonds half made, tried to climb from 35 of them to saddles, and drove the bonds from 20 other starts, and found 14 paths, repeats included. The choices were of these sorts: at an OH bonded to two Al, with that group's own hydrogen; at an OH bonded to two Al, with the proton of a neighbour, an OH bonded to two Al; at an OH bonded to two Al, with that group's own hydrogen, from a start that also touches an OH bonded to two Al. A second learned potential made 159 further searches for saddles and relaxed 200 poses of the adsorbed gas. 5 of the lowest paths were then tried in DFT. The record gives one that runs downhill from the gas if there is one, and otherwise the lowest, preferring those without side reactions. Each saddle has a negative curvature in DFT, and was followed down on both sides. A lower path, or another reaction altogether, may exist. Any barrier between the gas and the path's start wasn't searched for in DFT.", "zero_point_terms": "They are harmonic, from the vibrations of 13 atoms at and around the reacting bonds, with all the others held. Each is for r²SCAN+rVV10's own states, and needn't suit a method whose value is between others. DFT's are from central differences of 0.03 Å, which soften the turning of an X–H, so that a free H₂'s or HF's reads up to about 200i cm⁻¹. "}, "known_errors": ["This sort of step missed our check against measurements. Against 4 measured apparent activation energies, of silanes with silica's OH and of water with Al–CH₃, with zero-point terms added, r²SCAN+rVV10 was off by 0.27 eV on average (31% of their mean size), and too low in 2. On the same structures the error was 0.26 eV (30%) in HSE06-D3(BJ), 0.28 eV (33%) in rev-vdW-DF2, 0.48 eV (56%) in RPBE. Of 5 differences over 0.3 eV between those cases, r²SCAN+rVV10 had the right sign in 3, and was off by 0.45 eV (55%) on average. One reference was measured in supercritical CO₂, and one is our slope through two measured rates. No barrier of a metal precursor, or on a nitride, was checked. As a rough test of energies, one molecule's ligand exchanges in r²SCAN+rVV10 released this share of a whole cycle's measured heat, which includes the film's condensation: 72% for Al₂O₃. These checks, and any counts of repeated searches, are from calculations in our DFT code, another code. On our DFT code's structures for 81 cases, VASP's barriers and energies differed from that code's by a mean 0.016 eV in r²SCAN+rVV10 (1.4% of their mean size), by 0.009 eV or less in HSE06-D3(BJ) and RPBE (under 1%), and by 0.031 eV in rev-vdW-DF2 (3%). In the 38 quickest of 64 cases that were repeated whole, r²SCAN+rVV10's values differed by a median 0.013 eV (1%). But three of those searches ended with another path or site, and had values up to fourfold, or 1.5 eV, apart.", "In 97 random steps of this kind, searched with one potential, a second search with twice the tries found a path more than 0.1 eV lower, or one with no barrier, in 16, where barriers averaged 0.9 eV. Three slower ones hadn't ended, and neither search can find a mechanism that wasn't among its routes.", "In our DFT code, a finer k-mesh moved barriers and reaction energies by under 0.01 eV on average (under 1%), and by 0.17 eV at most.", "Energies are electronic ones, extrapolated to no smearing, with no zero-point, thermal or entropy terms and no spin–orbit coupling. They hold for this slab and coverage, and the slab's size wasn't varied for this case."], "doubts": ["Some of these results are doubtful; see the notes after them."], "reacting_bonds": {"site_and_mechanism": "at an OH bonded to two Al, with the proton of a neighbour, an OH bonded to two Al", "bonds_to_form": ["H144–Br156", "Sn155–O128"], "bonds_to_break": ["O124–H144"], "pairs_that_the_search_drew_together": ["H151–O124"], "bonds_free_to_break_or_stay": ["Sn155–Br156", "O128–H151"]}, "outcome": "Three saddles were found on the path. After that the atoms had to be dragged into the product's bonding, and fell out of it when they were let go, so the path's end is no minimum. The path's end lies 0.08 eV above saddle 3, so the whole step needs more than its barrier. The path's largest rise is from the adsorbed complex to the products apart.", "values": [{"quantity": "barrier, for a part of the step", "definition": "The energy of saddle 3 less that of the adsorbed complex. It's the path's largest rise from a minimum to a later saddle. The path itself starts 0.38 eV above the latter, and no barrier between those two was calculated. In RPBE, another of the path's saddles or minima gives a larger value, which is the one given.", "eV": {"r²SCAN+rVV10": 0.93, "HSE06-D3(BJ)": 0.86, "rev-vdW-DF2": 0.93, "RPBE": 0.61}}, {"quantity": "saddle's energy from the gas, for a part of the step", "definition": "The energy of saddle 3 less that of the reactants apart. It's negative where the saddle lies below the gas's level. In RPBE, another of the path's saddles or minima gives a larger value, which is the one given.", "eV": {"r²SCAN+rVV10": -0.29, "HSE06-D3(BJ)": -0.58, "rev-vdW-DF2": -0.2, "RPBE": 1.35}}, {"quantity": "largest rise", "definition": "Each method's own largest rise from one state to a later one, between the reactants and the products, among the states that it calculated. In r²SCAN+rVV10 it's from the adsorbed complex to the products apart.", "eV": {"r²SCAN+rVV10": 1.28, "HSE06-D3(BJ)": 1.28, "rev-vdW-DF2": 1.31, "RPBE": 1.35}}, {"quantity": "adsorption energy", "definition": "The energy of the adsorbed complex less that of the reactants apart. It's negative where the gas binds, before it reacts. Places near the reacting sites were searched, and DFT also began from the lowest pose of a separate search over the whole face.", "eV": {"r²SCAN+rVV10": -1.22, "HSE06-D3(BJ)": -1.43, "rev-vdW-DF2": -1.13, "RPBE": 0.74}}, {"quantity": "reaction energy", "definition": "The energy of the products apart less that of the reactants apart. It's negative where the step releases energy. The surface after was relaxed from this path's end, and may not be in its lowest form.", "eV": {"r²SCAN+rVV10": 0.06, "HSE06-D3(BJ)": -0.16, "rev-vdW-DF2": 0.18, "RPBE": 1.26}}, {"quantity": "reaction energy to the lowest product found", "definition": "The same equation's energy, to the lowest product of a separate search over sites and conformers, which a learned potential proposed and DFT relaxed. No path to that product was calculated. This case's series take this value. Its route or site, before it relaxed: at an OH bonded to two Al, with that group's own hydrogen, from a start that also touches an OH bonded to two Al. In it O114 is bonded to H135, Al110, Al100 and Sn155; O121 is bonded to Al107, Al100 and Sn155; Sn155 is bonded to O121, O128, O114, Br156, Br158 and Br159.", "eV": {"r²SCAN+rVV10": -0.77, "HSE06-D3(BJ)": -0.96, "rev-vdW-DF2": -0.64, "RPBE": 0.52}, "agreement": "The slab's 3 methods with dispersion agree on the sign, and span 0.32 eV, or 42% of r²SCAN+rVV10's value. RPBE, without dispersion, has the opposite sign to r²SCAN+rVV10."}], "notes": ["Where two minima follow each other on the path, the saddle between them wasn't located. They can differ in conformation or in bonding.", "No rate is given, since the barrier or the vibrations that were calculated don't support one.", "HSE06-D3(BJ)'s exact exchange is on VASP's coarser grid (PRECFOCK = Fast). "], "states": {"about": "All of these are r²SCAN+rVV10's, unless a key names another method. An atom's number is its place in the cell, and a bonded neighbour is any atom within about 1.3 times the sum of the covalent radii, which at a saddle can be a mere contact. Energies count from the surface before the step, with any arriving gas far away. An imaginary wavenumber is from DFT's curvature along a direction that the optimiser's model gave, so its size is roughly a lower limit. Stiff vibrations are the harmonic ones above 1300 cm⁻¹, of the atoms around the reacting bonds alone. A slab's gap and edges are those of the whole thin slab at its k-points, surface states and underside included, so they aren't the material's own. Where a molecule has no bound empty level, its LUMO is a state of its box. The dipole is the whole cell's, and is positive where its positive end is on top. Bader's charges are from VASP's smooth valence density, in basins that critic2 found, and in tests lay up to 0.23 e from those of our DFT code (about 6% of Si's, and 10% of H's). ", "in_order": [{"state": "the surface before the step", "is": "a minimum", "lengths_Å": {"O124–H144": 0.96, "H151–O124": 2.08, "O128–H151": 0.97}, "stiff_vibrations_per_cm": [3583, 3870], "bonded_neighbours_Å": {"O124": "H144 0.96, Al110 1.82, Al103 1.93", "O128": "H151 0.97, Al109 1.82, Al100 1.92", "H144": "O124 0.96", "H151": "O128 0.97"}, "bader_charges_e": {"O124": -1.47, "O128": -1.53, "H144": 0.63, "H151": 0.68}, "gap_eV": {"r²SCAN+rVV10": 4.97, "HSE06-D3(BJ)": 5.65}, "band_edges_from_the_vacuum_eV": {"r²SCAN+rVV10": {"highest_filled": -5.57, "lowest_empty": -0.6}, "HSE06-D3(BJ)": {"highest_filled": -6.32, "lowest_empty": -0.67}}, "dipole_e_Å": 0.85}, {"state": "the arriving gas", "is": "a molecule of SnBr₄", "lengths_Å": {"Sn155–Br156": 2.45}, "bonded_neighbours_Å": {"Sn155": "Br157 2.45, Br156 2.45, Br158 2.45, Br159 2.45", "Br156": "Sn155 2.45"}, "bader_charges_e": {"Sn155": 1.71, "Br156": -0.43}, "homo_lumo_gap_eV": {"r²SCAN+rVV10": 3.81, "HSE06-D3(BJ)": 4.63}}, {"state": "the adsorbed complex", "is": "a minimum off the path, the lowest that was found with the gas whole, which may lie at another site", "energy_eV": -1.22, "lengths_Å": {"Sn155–Br156": 2.64, "Sn155–O121": 2.21, "Sn155–O128": 2.31}, "stiff_vibrations_per_cm": [3382, 3675], "bonded_neighbours_Å": {"O121": "H141 0.99, Al107 1.92, Al100 2.00, Sn155 2.21", "O128": "H151 0.99, Al109 1.89, Al100 1.99, Sn155 2.31", "Sn155": "O121 2.21, O128 2.31, O114 2.41, Br159 2.60, Br156 2.64, Br158 2.64, Br157 2.83", "Br156": "Sn155 2.64"}, "bader_charges_e": {"O121": -1.47, "O128": -1.48, "Sn155": 2.01, "Br156": -0.52, "sum over the atoms from the gas": -0.13}, "gap_eV": {"r²SCAN+rVV10": 2.04, "HSE06-D3(BJ)": 2.78}, "dipole_e_Å": -0.57, "other_bonds_since_the_reactants": "O114–Sn155 and O121–Sn155 formed"}, {"state": "the path's start", "is": "a minimum", "energy_eV": -0.84, "lengths_Å": {"H144–Br156": 2.64, "Sn155–O128": 2.09, "O124–H144": 0.96, "H151–O124": 2.16, "Sn155–Br156": 2.58, "O128–H151": 1.0}, "other_bonds_since_the_reactants": "Al100–O128 parted"}, {"state": "intermediate 1", "is": "a minimum", "energy_eV": -0.88, "lengths_Å": {"H144–Br156": 2.42, "Sn155–O128": 2.08, "O124–H144": 0.96, "H151–O124": 2.18, "Sn155–Br156": 2.55, "O128–H151": 1.0}, "other_bonds_since_the_reactants": "Al100–O128 parted"}, {"state": "saddle 1", "is": "a saddle", "energy_eV": -0.52, "lengths_Å": {"H144–Br156": 2.27, "Sn155–O128": 2.05, "O124–H144": 0.98, "H151–O124": 1.23, "Sn155–Br156": 2.58, "O128–H151": 1.28}, "angles_deg": {"O124–H144–Br156": 151, "Sn155–Br156–H144": 83, "Br156–Sn155–O128": 105, "H151–O128–Sn155": 103}, "imaginary_wavenumber_per_cm": 984, "stiff_vibrations_per_cm": [1682, 3516], "bonded_neighbours_Å": {"O124": "H144 0.98, H151 1.23, Al110 1.88, Al103 2.12", "O128": "Al109 1.96, Al100 2.29, Sn155 2.05", "H144": "O124 0.98", "H151": "O124 1.23", "Sn155": "O128 2.05, Br157 2.56, Br156 2.58, Br158 2.59, Br159 2.62", "Br156": "Sn155 2.58"}, "bader_charges_e": {"O124": -1.44, "O128": -1.37, "H144": 0.66, "H151": 0.65, "Sn155": 1.88, "Br156": -0.5}, "gap_eV": {"r²SCAN+rVV10": 2.55, "HSE06-D3(BJ)": 3.42}, "dipole_e_Å": -0.18}, {"state": "intermediate 2", "is": "a minimum", "energy_eV": -0.79, "lengths_Å": {"H144–Br156": 2.14, "Sn155–O128": 1.99, "O124–H144": 0.99, "H151–O124": 1.01, "Sn155–Br156": 2.63, "O128–H151": 2.26}}, {"state": "saddle 2", "is": "a saddle", "energy_eV": -0.33, "lengths_Å": {"H144–Br156": 1.84, "Sn155–O128": 1.96, "O124–H144": 1.08, "H151–O124": 1.0, "Sn155–Br156": 3.69, "O128–H151": 2.24}, "angles_deg": {"O124–H144–Br156": 168, "Sn155–Br156–H144": 71, "Br156–Sn155–O128": 91, "H151–O128–Sn155": 97}, "stiff_vibrations_per_cm": [1570, 1960, 3221], "bonded_neighbours_Å": {"O124": "H151 1.00, H144 1.08, Al110 1.91, Al103 2.01", "O128": "Al109 1.85, Al100 2.03, Sn155 1.96", "H144": "O124 1.08, Br156 1.84", "H151": "O124 1.00", "Sn155": "O128 1.96, Br158 2.47, Br159 2.50, Br157 2.53", "Br156": "H144 1.84"}, "bader_charges_e": {"O124": -1.47, "O128": -1.39, "H144": 0.59, "H151": 0.7, "Sn155": 1.93, "Br156": -0.69}, "gap_eV": {"r²SCAN+rVV10": 1.81, "HSE06-D3(BJ)": 2.6}, "dipole_e_Å": -0.43}, {"state": "intermediate 3", "is": "a minimum", "energy_eV": -0.47, "lengths_Å": {"H144–Br156": 1.85, "Sn155–O128": 1.97, "O124–H144": 1.11, "H151–O124": 0.99, "Sn155–Br156": 4.59, "O128–H151": 2.24}, "other_bonds_since_the_reactants": "O123–Sn155 formed"}, {"state": "saddle 3", "is": "a saddle", "energy_eV": -0.29, "lengths_Å": {"H144–Br156": 1.89, "Sn155–O128": 1.94, "O124–H144": 1.08, "H151–O124": 1.0, "Sn155–Br156": 4.38, "O128–H151": 2.28}, "angles_deg": {"O124–H144–Br156": 177, "Sn155–Br156–H144": 57, "Br156–Sn155–O128": 92, "H151–O128–Sn155": 99}, "stiff_vibrations_per_cm": [1577, 1983, 3193], "bonded_neighbours_Å": {"O124": "H151 1.00, H144 1.08, Al110 1.91, Al103 2.06", "O128": "Al109 1.86, Al100 2.02, Sn155 1.94", "H144": "O124 1.08", "H151": "O124 1.00", "Sn155": "O128 1.94, Br158 2.46, Br159 2.48, Br157 2.49", "Br156": "none"}, "bader_charges_e": {"O124": -1.46, "O128": -1.38, "H144": 0.6, "H151": 0.7, "Sn155": 1.91, "Br156": -0.72}, "gap_eV": {"r²SCAN+rVV10": 1.53, "HSE06-D3(BJ)": 2.32}, "dipole_e_Å": -0.28}, {"state": "intermediate 4", "is": "a minimum", "energy_eV": -0.59, "lengths_Å": {"H144–Br156": 1.82, "Sn155–O128": 2.02, "O124–H144": 1.12, "H151–O124": 0.99, "Sn155–Br156": 5.33, "O128–H151": 2.2}, "other_bonds_since_the_reactants": "O113–Sn155 and O121–Sn155 formed"}, {"state": "the path's end", "is": "no minimum, but the point to which the atoms were dragged", "energy_eV": -0.21, "lengths_Å": {"H144–Br156": 1.43, "Sn155–O128": 2.01, "O124–H144": 2.83, "H151–O124": 0.97, "Sn155–Br156": 5.71, "O128–H151": 2.25}, "other_bonds_since_the_reactants": "O113–Sn155 and O121–Sn155 formed"}, {"state": "the surface after the step", "is": "a minimum", "lengths_Å": {"Sn155–O128": 2.01, "H151–O124": 0.97, "O128–H151": 2.27}, "stiff_vibrations_per_cm": [3651], "bonded_neighbours_Å": {"O124": "H151 0.97, Al110 1.80, Al103 1.89", "O128": "Al109 1.82, Al100 1.91, Sn155 2.01", "H151": "O124 0.97", "Sn155": "O128 2.01, O113 2.21, O121 2.30, Br157 2.53, Br158 2.56, Br159 2.56"}, "bader_charges_e": {"O124": -1.52, "O128": -1.46, "H151": 0.68, "Sn155": 2.09}, "gap_eV": {"r²SCAN+rVV10": 3.66, "HSE06-D3(BJ)": 4.63}, "band_edges_from_the_vacuum_eV": {"r²SCAN+rVV10": {"highest_filled": -7.11, "lowest_empty": -3.45}, "HSE06-D3(BJ)": {"highest_filled": -7.82, "lowest_empty": -3.19}}, "dipole_e_Å": -0.32, "other_bonds_since_the_reactants": "O113–Sn155 and O121–Sn155 formed"}, {"state": "the leaving gas", "is": "a molecule of HBr", "lengths_Å": {"H144–Br156": 1.42}, "stiff_vibrations_per_cm": [2649], "bonded_neighbours_Å": {"H144": "Br156 1.42", "Br156": "H144 1.42"}, "bader_charges_e": {"H144": 0.13, "Br156": -0.13}, "homo_lumo_gap_eV": {"r²SCAN+rVV10": 6.78, "HSE06-D3(BJ)": 7.31}}]}, "structures": {"about": "Positions in Å of the reacting groups and the atoms that hold them, with the vacuum along +z. The slab is periodic in its plane, so two bonded atoms may be printed a cell apart. The minima and saddles are r²SCAN+rVV10's.", "the path's start": "Al100 1.71 5.22 11.30; Al103 5.40 8.29 11.40; Al109 3.61 3.08 11.73; Al110 2.70 7.79 11.72; O113 2.46 2.01 12.61; O121 0.65 4.24 12.51; O124 4.24 7.31 12.55; O128 3.41 4.58 12.99; H144 4.35 7.52 13.48; H151 4.20 5.17 12.78; Sn155 3.41 4.45 15.08; Br156 2.85 6.92 15.57; Br157 3.96 1.98 15.54; Br158 5.80 4.97 15.82; Br159 1.00 3.91 15.72", "saddle 1": "Al100 1.71 5.21 11.35; Al103 5.43 8.28 11.33; Al109 3.61 3.17 11.75; Al110 2.65 7.80 11.69; O113 2.45 2.05 12.57; O121 0.62 4.24 12.55; O124 4.17 7.10 12.56; O128 3.35 4.76 12.87; H144 4.35 7.36 13.48; H151 3.92 5.89 12.65; Sn155 3.35 4.65 14.91; Br156 4.21 6.95 15.71; Br157 2.45 2.40 15.74; Br158 5.69 3.76 15.57; Br159 0.98 5.59 15.52", "saddle 2": "Al100 1.78 5.17 11.45; Al103 5.43 8.33 11.34; Al109 3.59 3.09 11.71; Al110 2.65 7.79 11.68; O113 2.44 1.96 12.56; O121 0.59 4.22 12.59; O124 4.25 7.28 12.58; O128 3.21 4.56 12.76; H144 4.20 7.54 13.62; H151 4.56 6.33 12.55; Sn155 3.54 4.21 14.66; Br156 3.76 7.83 15.39; Br157 3.46 1.86 15.57; Br158 5.70 4.76 15.75; Br159 1.43 4.98 15.76", "saddle 3": "Al100 1.76 5.17 11.44; Al103 5.44 8.34 11.34; Al109 3.58 3.09 11.72; Al110 2.67 7.79 11.69; O113 2.44 1.97 12.56; O121 0.56 4.26 12.65; O124 4.25 7.28 12.64; O128 3.17 4.58 12.76; H144 4.38 7.65 13.65; H151 4.60 6.35 12.62; Sn155 3.16 4.32 14.69; Br156 4.58 8.41 15.37; Br157 2.45 2.17 15.72; Br158 5.37 4.59 15.73; Br159 1.51 5.87 15.73", "the surface after the step": "Al100 1.83 5.23 11.40; Al103 5.39 8.29 11.42; Al109 3.62 3.16 11.70; Al110 2.71 7.81 11.73; O113 2.54 2.10 12.87; O121 0.53 4.32 12.86; O124 4.23 7.38 12.59; O128 3.09 4.60 12.68; H151 4.42 6.44 12.71; Sn155 2.24 3.76 14.30; Br157 0.71 2.21 15.59; Br158 4.37 3.22 15.60; Br159 1.59 5.84 15.63"}, "notes_on_the_results": {"doubts": ["Another proposed path, which might be lower, came to nothing in DFT. The path has a hump, at which no saddle was found.", "At saddle 3 none of the step's own bonds is clearly forming or breaking: each is either well beyond a bond's length or little changed by the unstable mode, in which H143 moves most. So it's either a very loose saddle or that of another motion on the way, such as a group's turning. Values that rest on it are this path's, and a better path may lie lower.", "This path's product lies 0.8 eV above the lowest that was found in r²SCAN+rVV10, so the rise to it is this path's alone, and the step's may be far lower."]}, "run_times": ["search for the step's paths with the learned potential PET-MAD and D3(BJ) (159 atoms): 13,393 s on 16 vCPUs (AMD EPYC).", "first guesses at the step's saddles with the learned potential PET-MAD and D3(BJ) (159 atoms): 636 s on 16 vCPUs (AMD EPYC).", "searches for saddles and their ends with a learned potential, and not DFT, 3 runs (159 atoms): 16 to 414 s each on one shared H100.", "turning groups about their bonds, with no energies: 2 s on 4 vCPUs (AMD EPYC).", "relaxations with a learned potential, and not DFT, 2 runs (157 to 159 atoms): 22 to 25 s each on one shared H100.", "checks of the proposed structures with the learned potential PET-MAD and D3(BJ), 2 runs (159 atoms): 45 to 242 s each on 8 vCPUs (AMD EPYC, Intel Xeon).", "r²SCAN+rVV10 relaxation in VASP, with the learned potential PET-MAD choosing the steps, 11 runs (154 to 159 atoms): 340 to 3,731 s each on 32 vCPUs (AMD EPYC, Intel Xeon).", "r²SCAN+rVV10 single point in VASP, after a rough start in RPBE, 20 runs (154 to 159 atoms): 265 to 2,744 s each on 32 vCPUs (AMD EPYC, Intel Xeon).", "r²SCAN+rVV10 relaxation of a molecule in VASP, with the learned potential PET-MAD choosing the steps, 2 runs (2 to 5 atoms): 64 to 158 s each on 8 vCPUs (AMD EPYC).", "r²SCAN+rVV10 single point of a molecule in VASP, after a rough start in RPBE, 2 runs (2 to 5 atoms): 92 to 812 s each on 8 vCPUs (AMD EPYC).", "r²SCAN+rVV10 search for saddles and their ends in VASP, with the learned potential PET-MAD choosing the steps, 2 runs (159 atoms): 41,212 to 87,897 s each on 32 vCPUs (AMD EPYC).", "search for the lowest product with the learned potential PET-MAD and D3(BJ) (159 atoms): 622 s on 16 vCPUs (AMD EPYC).", "relaxations with the learned potential PET-MAD and D3(BJ) (157 atoms): 186 s on 16 vCPUs (AMD EPYC).", "rev-vdW-DF2 single point in VASP, after a rough start in RPBE, 7 runs (154 to 159 atoms): 223 to 809 s each on 16 vCPUs (AMD EPYC, Intel Xeon).", "RPBE single point in VASP, after a rough start in RPBE, 7 runs (154 to 159 atoms): 199 to 475 s each on 16 vCPUs (AMD EPYC, Intel Xeon).", "HSE06-D3(BJ) single point in VASP, after a rough start in RPBE, 7 runs (154 to 159 atoms): 834 to 3,647 s each on 32 vCPUs (AMD EPYC, Intel Xeon).", "rev-vdW-DF2 single point of a molecule in VASP, after a rough start in RPBE, 2 runs (2 to 5 atoms): 37 to 2,352 s each on 8 vCPUs (AMD EPYC, Intel Xeon).", "RPBE single point of a molecule in VASP, after a rough start in RPBE, 2 runs (2 to 5 atoms): 21 to 290 s each on 8 vCPUs (AMD EPYC, Intel Xeon).", "HSE06-D3(BJ) single point of a molecule in VASP, after a rough start in RPBE, 2 runs (2 to 5 atoms): 30 to 34 s each on 8 vCPUs (AMD EPYC, Intel Xeon).", "r²SCAN+rVV10 force constants by finite differences in VASP, 6 runs (154 to 159 atoms): 5,743 to 12,668 s each on 32 vCPUs (AMD EPYC, Intel Xeon).", "r²SCAN+rVV10 force constants by finite differences in VASP, 2 runs (2 to 5 atoms): 218 to 1,155 s each on 8 vCPUs (AMD EPYC, Intel Xeon)."]}